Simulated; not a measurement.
{"formula": "Ni2CoTeO6", "space_group": "R3", "property": "relaxed structure and formation energy", "method": {"name": "r²SCAN+U (U = 2.4 eV on Ni and 2.3 eV on Co)", "program": "dft", "known_error": "On oxides and halides with a U in our tests, it missed measured formation enthalpies by 0.03 eV per atom and volumes by 1% on average. Its competing phases and elements may have used any of our builds. Put on one zero, their energies agreed within 0.13 meV per atom in nine of ten, but about one magnetic run in fifty ended in another state."}, "notes": ["A learned potential took the relaxation's first steps, and DFT finished it. No distortion of lower symmetry was looked for, except any that an order of spins or orbitals brings, so the crystal may be unstable against one.", "The values with spin–orbit coupling rest on a further run, with no atom moved and the spins started along c. All the others leave it out.", "The hull is built from a list of measured and predicted phases of these elements, in the same method. Most of those were relaxed by a learned potential and then loosely by DFT, which in a few left the potential's cell as it was.", "The energies of the metals with a U, and of O₂, F₂ and Cl₂, each have a shift that is fitted to measured formation enthalpies.", "A label such as Ni1 counts that element's sites, in the structure's order.", "The formation energy is relative to Ni's fitted energy, Co's fitted energy, trigonal Te and O₂'s fitted energy.", "Our list of phases has no other structure of this formula, so none was compared.", "Its gap is called direct or indirect in the zone of the magnetic cell, which is twice as large as the crystal's primitive cell and folds its bands.", "In our tests on oxides, the gap in r²SCAN with a U missed measured ones by 0.5 eV on average, and was about as often too wide as too narrow.", "r²SCAN+U can choose the wrong magnetic order, or give one to a crystal that really has none."], "caution": "Some of these results are doubtful; see the notes after them.", "values": {"formation_energy_eV_per_atom": -1.28, "energy_above_hull_meV_per_atom": 0, "band_gap_eV": 2.21, "gap_is_direct": false, "least_direct_gap_eV": 2.32, "density_g_per_cm3": 6.28, "volume_Å3_per_atom": 10.57, "magnetic_order": "antiferromagnetic", "kind_of_order_is_decided_in_this_method": true, "net_moment_μB_per_formula_unit": 0.0, "formation_energy_with_spin_orbit_eV_per_atom": -1.272, "band_gap_with_spin_orbit_eV": 2.21, "dimensions_of_bonding": 3, "is_polar": true, "nearest_neighbours_Å": {"Te–O": 1.92, "Co–O": 2.03, "Ni–O": 2.03}, "neighbours": {"Ni1": "6 O (3 at 2.03 and 3 at 2.10 Å) [NiO₆ octahedron, angles 81 to 102°]", "Ni2": "6 O (3 at 2.04 and 3 at 2.14 Å) [NiO₆ octahedron, angles 75 to 103°]", "Co": "6 O (3 at 2.03 and 3 at 2.24 Å) [CoO₆ octahedron, uneven bonds, angles 79 to 103°]", "Te": "6 O (3 at 1.92 and 3 at 1.96 Å) [TeO₆ octahedron, angles 83 to 97°]", "O1": "1 Te at 1.96 Å, 2 Ni at 2.03 and 2.14 Å and 1 Co at 2.03 Å", "O2": "1 Te at 1.92 Å, 2 Ni at 2.04 and 2.10 Å and 1 Co at 2.24 Å"}, "shortest_distances_of_other_pairs_Å": {"Ni–Co": 2.85, "Ni–Ni": 3.69}, "lowest_mixture_of_other_formulas": [{"formula": "Ni3TeO6", "space_group": "R3", "share_of_atoms": 0.667, "formation_energy_eV_per_atom": -1.263, "structure_is_from": "the Materials Project"}, {"formula": "Co3TeO6", "space_group": "C2/c", "share_of_atoms": 0.333, "formation_energy_eV_per_atom": -1.3, "structure_is_from": "the Materials Project"}], "energy_above_that_mixture_meV_per_atom": -4}, "structure": {"cell": {"a": 5.141, "c": 13.855}, "sites": [["Ni", "3a", 0, 0, 0], ["Ni", "3a", 0, 0, 0.4914], ["Co", "3a", 0, 0, 0.2054], ["Te", "3a", 0, 0, 0.6925], ["O", "9b", 0.0029, 0.7087, 0.6014], ["O", "9b", 0.028, 0.3372, 0.7619]], "relaxed_in": "r²SCAN+U (U = 2.4 eV on Ni and 2.3 eV on Co)", "before_relaxation": {"source": "a calculated one from the Alexandria database", "space_group": "R3", "cell": {"a": 5.188, "c": 13.982}, "sites": [["Ni", "3a", 0, 0, 0], ["Ni", "3a", 0, 0, 0.4925], ["Co", "3a", 0, 0, 0.2061], ["Te", "3a", 0, 0, 0.6939], ["O", "9b", 0.0008, 0.707, 0.6025], ["O", "9b", 0.0296, 0.3399, 0.7634]]}}, "notes_on_the_results": {"notes": ["Through its 6 O, Ni1 shares a face with 1 Co, edges with 3 Te, and corners with 6 Ni (Ni–O–Ni 126 to 134°) and 3 Co. Through its 6 O, Ni2 shares a face with 1 Te, edges with 3 Co, and corners with 6 Ni (Ni–O–Ni 126 to 134°) and 3 Te. Through its 6 O, Co shares a face with 1 Ni, edges with 3 Ni, and corners with 3 Ni and 6 Te. Through its 6 O, Te shares a face with 1 Ni, edges with 3 Ni, and corners with 3 Ni and 6 Co.", "Occupations of the d shells' natural orbitals, out of 1 for each spin, with U = 2.3 eV on Co and 2.4 eV on Ni: Ni1, majority 1.00 × 5 and minority 1.00 × 2, 0.99, 0.15 × 2; Ni2, majority 1.00 × 3, 0.99 × 2 and minority 0.99 × 3, 0.14 × 2; Co, majority 1.00 × 3, 0.99 × 2 and minority 0.99 × 2, 0.11 × 2, 0.04.", "The electrons with a U may settle in several states, and this is the lowest that a search found in this cell."]}, "run_times": {"relaxation_and_ground_state": ["The learned potential PET-OMat, first guess at the structure, which DFT may not use (10 atoms): 10 s on 4 vCPUs (AMD EPYC).", "r²SCAN+U single point, 18 runs: from 8 s (10 atoms, 98 k-points, light settings) to 32 s (10 atoms, 7×7×7 k-mesh, spin-polarised) on 4 vCPUs (AMD EPYC), summing to 4.6 min.", "r²SCAN+U single point, 9 runs (20 atoms, spin-polarised): from 14 s (54 k-points, light settings) to 21 s (196 k-points) on 16 vCPUs (AMD EPYC), summing to 2.4 min.", "r²SCAN+U search for the lowest filling of the orbitals, 2 runs (spin-polarised, light settings): 15 s (20 atoms, 16 k-points) and 46 s (10 atoms, 3×3×3 k-mesh) on 4 vCPUs (AMD EPYC).", "r²SCAN+U relaxation, 3 runs (spin-polarised): from 10 s (10 atoms, 98 k-points, 5 steps) to 16 s (20 atoms, 49 k-points, 5 steps) on 16 vCPUs (AMD EPYC), summing to 37 s.", "r²SCAN+U single point with band energies, 2 runs (20 atoms, 196 k-points, spin-polarised): 16 s (bands at 11 k-points) and 24 s (bands at 47 k-points) on 16 vCPUs (AMD EPYC).", "r²SCAN+U single point with band energies (20 atoms, 32 k-points, bands at 8 k-points, spin-polarised): 21 s on 4 vCPUs (AMD EPYC).", "r²SCAN+U+SOC single point with band energies (20 atoms, 32 k-points, bands at 8 k-points): 75 s on 16 vCPUs (AMD EPYC).", "Together these used 1.7 vCPU-hours."]}}